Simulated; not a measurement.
{"formula": "TlLa(CO3)2", "space_group": "C2/c", "property": "band gap", "method": {"name": "HSE06, without phonons or spin–orbit coupling, but for the values that name the coupling", "program": "dft", "known_error": "In our tests on 56 compounds of Tl, Pb or Bi, HSE06 without spin–orbit coupling missed the measured gap by 0.5 eV on average, and was usually too wide."}, "notes": ["The change that spin–orbit coupling makes to the gap is from HSE06 made self-consistent with it.", "In our tests on 16 gaps under 4 eV, HSE06 with the coupling was 0.2 eV narrower than measured on average, and it can be 1 eV narrower in an ionic crystal.", "Coordinates of k are in the reciprocal axes of the conventional cell."], "structure": {"cell": {"a": 9.034, "b": 9.838, "c": 7.263, "beta": 112.28}, "sites": [["Tl", "4e", 0, 0.1188, 0.25], ["La", "4e", 0, 0.6073, 0.25], ["C", "8f", 0.2325, 0.385, 0.2644], ["O", "8f", 0.093, 0.3864, 0.1185], ["O", "8f", 0.171, 0.213, 0.7148], ["O", "8f", 0.2338, 0.0146, 0.6134]], "relaxed_in": "r²SCAN", "starting_structure": "a calculated one from the Alexandria database"}, "values": {"band_gap_eV": 5.73, "gap_type": "indirect", "valence_top_at": "Γ", "conduction_bottom_at": "zone-boundary point k = (0.5, 0.5, 0)", "least_direct_gap_eV": 5.93, "least_direct_gap_at": "zone-boundary point k = (0.5, 0.5, 0)", "band_gap_with_spin_orbit_eV": 5.46, "least_direct_gap_with_spin_orbit_eV": 5.66}, "ground_state": {"method": "r²SCAN", "program": "dft", "energy_above_hull_meV_per_atom": 3, "band_gap_eV": 4.88, "band_gap_with_spin_orbit_eV": 4.6, "magnetic_order": "none"}, "run_times": {"this_property": ["HSE06 single point with band energies, 2 runs (20 atoms): 13 s (12 k-points, bands at 1 k-point) and 21 s (18 k-points, bands at 7 k-points) on 16 vCPUs (Intel Xeon).", "HSE06+SOC single point with band energies (20 atoms, 12 k-points, bands at 1 k-point): 2.2 min on 16 vCPUs (Intel Xeon).", "Together these used 45 vCPU-minutes."]}}